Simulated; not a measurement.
{"formula": "Y2HfPd9", "space_group": "P4/mmm", "property": "relaxed structure and formation energy", "method": {"name": "r²SCAN", "program": "dft", "known_error": "On alloys and other crystals with few anions or none in our tests, it missed measured formation enthalpies by 0.05 eV per atom and volumes by 1.5% on average. Its competing phases and elements may have used any of our builds. Put on one zero, their energies agreed within 0.13 meV per atom in nine of ten, but about one magnetic run in fifty ended in another state."}, "notes": ["A learned potential took the relaxation's first steps, and DFT finished it. No distortion of lower symmetry was looked for, except any that an order of spins or orbitals brings, so the crystal may be unstable against one.", "The values with spin–orbit coupling rest on a further run, with no atom moved. All the others leave it out.", "The hull is built from a list of measured and predicted phases of these elements, in the same method. Most of those were relaxed by a learned potential and then loosely by DFT, which in a few left the potential's cell as it was.", "In our tests the cohesive energies of 22 transition metals missed by 0.4 eV per atom on average, and a compound carries its elements' errors in proportion.", "The states at the Fermi level are averaged over about 0.1 eV.", "A label such as Pd1 counts that element's sites, in the structure's order.", "The formation energy is relative to hcp Y (ferromagnetic in r²SCAN, unlike the real metal; the moments lower that metal by about 40 meV per Y atom), hcp Hf and fcc Pd (ferromagnetic in r²SCAN, unlike the real metal; the moments lower that metal by about 10 meV per Pd atom).", "Our list of phases has no other structure of this formula, so none was compared."], "values": {"formation_energy_eV_per_atom": -0.892, "energy_above_hull_meV_per_atom": 0, "cohesive_energy_eV_per_atom": 5.18, "band_gap_eV": 0.0, "states_at_fermi_level_per_eV_per_atom": 0.24, "unenhanced_sommerfeld_coefficient_mJ_per_K2_per_mol_of_atoms": 0.58, "density_g_per_cm3": 10.9, "volume_Å3_per_atom": 16.68, "magnetic_order": "none", "formation_energy_with_spin_orbit_eV_per_atom": -0.888, "band_gap_with_spin_orbit_eV": 0.0, "states_at_fermi_level_with_spin_orbit_per_eV_per_atom": 0.25, "dimensions_of_bonding": 3, "is_polar": false, "nearest_neighbours_Å": {"Hf–Pd": 2.79, "Pd–Pd": 2.79, "Y–Pd": 2.87}, "neighbours": {"Y": "12 Pd (4 at 2.87, 4 at 2.88 and 4 at 2.94 Å) [cuboctahedron]", "Hf": "12 Pd (8 at 2.79 and 4 at 2.87 Å) [cuboctahedron]", "Pd1": "8 Pd at 2.79 Å and 4 Hf at 2.87 Å [cuboctahedron]", "Pd2": "8 Pd (4 at 2.87 and 4 at 2.91 Å) and 4 Y at 2.88 Å [cuboctahedron]", "Pd3": "4 Y at 2.87 Å and 8 Pd at 2.91 Å [cuboctahedron]", "Pd4": "2 Hf at 2.79 Å, 8 Pd (2 at 2.79, 4 at 2.87 and 2 at 2.91 Å) and 2 Y at 2.94 Å [cuboctahedron]"}, "lowest_mixture_of_other_formulas": [{"formula": "Y4HfPd15", "space_group": "P4/mmm", "share_of_atoms": 0.556, "formation_energy_eV_per_atom": -0.888, "structure_is_by_analogy": true}, {"formula": "YHfPd6", "space_group": "P4/mmm", "share_of_atoms": 0.444, "formation_energy_eV_per_atom": -0.899, "structure_is_by_analogy": true}], "energy_above_that_mixture_meV_per_atom": 0}, "structure": {"cell": {"a": 4.055, "c": 12.175}, "sites": [["Y", "2g", 0, 0, 0.332], ["Hf", "1a", 0, 0, 0], ["Pd", "1c", 0.5, 0.5, 0], ["Pd", "2e", 0, 0.5, 0.5], ["Pd", "2h", 0.5, 0.5, 0.3289], ["Pd", "4i", 0, 0.5, 0.1573]], "relaxed_in": "r²SCAN", "before_relaxation": {"source": "a calculated one from the Alexandria database", "space_group": "P4/mmm", "cell": {"a": 4.083, "c": 12.326}, "sites": [["Y", "2g", 0, 0, 0.3306], ["Hf", "1a", 0, 0, 0], ["Pd", "1c", 0.5, 0.5, 0], ["Pd", "2e", 0, 0.5, 0.5], ["Pd", "2h", 0.5, 0.5, 0.3283], ["Pd", "4i", 0, 0.5, 0.1568]]}}, "notes_on_the_results": {"notes": ["The relaxed crystal is itself among the listed phases, one from Alexandria.", "No lower state came from starting with parallel spins."]}, "run_times": {"relaxation_and_ground_state": ["The learned potential PET-MAD, first guess at the structure, which DFT may not use (12 atoms): 11 s on 4 vCPUs (AMD EPYC).", "r²SCAN single point, 5 runs (12 atoms): from 10 s (144 k-points, light settings) to 25 s (432 k-points) on 4 vCPUs (AMD EPYC), summing to 87 s.", "r²SCAN relaxation, 2 runs (12 atoms): 10 s (243 k-points, 5 steps) and 13 s (432 k-points, 4 steps) on 16 vCPUs (AMD EPYC).", "r²SCAN single point with band energies (12 atoms, 256 k-points, bands at 130 k-points): 13 s on 16 vCPUs (AMD EPYC).", "r²SCAN single point with density of states (12 atoms, 147 k-points, 1,176-point k-mesh for the density of states): 12 s on 16 vCPUs (AMD EPYC).", "r²SCAN+SOC single point with density of states (12 atoms, 147 k-points, 1,176-point k-mesh for the density of states): 40 s on 16 vCPUs (AMD EPYC).", "Together these used 30 vCPU-minutes."]}}